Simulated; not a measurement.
{"material": "monolayer BiOCl on Mo(100)", "family": "contacts to monolayer semiconductors", "design": {"channel": "BiOCl", "contact": "Mo", "face": "(100)"}, "system": "monolayer BiOCl on Mo(100)", "channel": "BiOCl", "contact": "Mo", "contact_structure": "bcc", "contact_face": "(100)", "method": "One unstrained sheet on a slab of the contact, relaxed in r²SCAN+rVV10 by our DFT code, with 0.1 eV of Gaussian smearing, from a structure that the learned potential PET-MAD had chosen and relaxed. The Fermi level and the electrostatic potential are from r²SCAN+rVV10 single points in our DFT code. The work of separation is from r²SCAN+rVV10 single points on the whole and its two parts, in our DFT code. The free sheet's HSE06 band edges, from our DFT code, with spin–orbit shifts from HSE06 runs with and without the coupling in our DFT code, are placed by the electrostatic potential at the sheet's innermost atoms. The values are the cells' weighted mean. The check against measurements used spin–orbit shifts from r²SCAN+rVV10 in VASP, and wasn't repeated with the shifts that are used here.", "check_against_measurements": {"summary": "Against published spectra of 18 monolayers on clean conductors (such as those of Bruix et al.), hole barriers were 0.20 eV off (root mean square, and 0.64 at worst), and the change from one channel to another 0.13 eV off, while three monolayer transistors' electron barriers (Xing et al. and Liu et al.) were 0.16 to 0.63 eV under the calculated ones. The change from one contact to another is much less sure: in those spectra it was 0.23 eV off, no better than predicting no change (0.20), and in devices, mostly of thicker flakes that were calculated as one sheet, it was 0.34 eV off against 0.42, a gain that rests on one laboratory's series, with only 5 of 14 large calculated changes measured at half their size or more. One more measured contact gave no result, as its relaxation didn't settle. A later comparison, with one spectrum each of MoSSe, WSSe, PtTe₂, phosphorene, arsenene and PbI₂ (such as that of Sakano et al.), was worse: their hole barriers were 0.38 eV off (0.73 for phosphorene), and a change of channel 0.41 eV, against 0.73 for predicting none. Beyond those, only the dichalcogenides of Mo and W, PtSe₂, InSe and GaSe were compared. The other properties, the metallic compounds and most of the other contacts weren't.", "properties": {"electron barrier": {"bar": "missed, with an error of 0.23 eV in a change of contact in spectra, against 0.20 for predicting no change, though it met the bar in devices and, over all the spectra, for a change of channel", "least_change_taken_as_resolved": "0.45 eV"}, "hole barrier": {"bar": "missed, with an error of 0.23 eV in a change of contact in spectra, against 0.20 for predicting no change, though it met the bar in devices and, over all the spectra, for a change of channel", "least_change_taken_as_resolved": "0.45 eV"}}, "failed": {"a barrier's change between two contacts, against spectra": "an error in a change of 0.23 eV, against a bar of 0.40 and 0.20 for predicting no change, though it beat that against devices"}}, "limits": "This is an ideal, clean and static contact to an undoped sheet, unlike a metal that is evaporated straight onto one. The free sheet's edges are moved rigidly, which leaves out the contact's screening of the gap and the mixing of their states. Barriers read from transistors can be far lower. Only pure Fe, Co and Ni have spin, and no charge density wave is looked for, though a contact's free top layer can relax into one. The sheet can shift one thin slab's work function by up to about 0.3 eV.", "caution": "Some of these results are doubtful; see the notes after them.", "definitions": "The electron barrier is the sheet's conduction edge less the Fermi level, and the hole barrier the Fermi level less its valence edge. The spacing is between the two facing planes of atoms. The work of separation parts the two without letting either relax.", "free_sheet": {"structure": "matlockite type", "lattice_A": [3.851, 3.851], "ionisation_energy_eV": 8.152, "electron_affinity_eV": 4.731}, "values": {"electron_barrier_eV": -0.647, "hole_barrier_eV": 4.069, "work_function_of_slab_underside_eV": 4.0, "vacuum_level_change_on_adding_sheet_eV": 0.15, "rigid_work_of_separation_J_per_m2": 1.003, "spacing_between_outer_planes_A": 2.28}, "cells": [{"contact_thickness": "6 planes", "contact_strains": [-0.0314, -0.0314], "area_A2": 74.17, "weight": 0.5, "values": {"electron_barrier_eV": -0.644, "hole_barrier_eV": 4.066, "work_function_of_slab_underside_eV": 3.986, "vacuum_level_change_on_adding_sheet_eV": 0.164, "rigid_work_of_separation_J_per_m2": 1.029, "spacing_between_outer_planes_A": 2.27}, "largest_force_eV_per_A": 0.033, "structure_from_learned_potential": {"cell_A": [[3.851, 7.703, 0.0], [-7.703, 3.851, 0.0], [0.0, 0.0, 29.501]], "symbols": ["Bi", "Cl", "Bi", "O", "O", "Cl", "Bi", "Cl", "Bi", "O", "O", "Cl", "Bi", "Cl", "Bi", "O", "O", "Cl", "Bi", "Cl", "Bi", "O", "O", "Cl", "Bi", "Cl", "Bi", "O", "O", "Cl", "Mo", "Mo", "Mo", "Mo", "Mo", "Mo", "Mo", "Mo", "Mo", "Mo", "Mo", "Mo", "Mo", "Mo", "Mo", "Mo", "Mo", "Mo", "Mo", "Mo", "Mo", "Mo", "Mo", "Mo", "Mo", "Mo", "Mo", "Mo", "Mo", "Mo", "Mo", "Mo", "Mo", "Mo", "Mo", "Mo", "Mo", "Mo", "Mo", "Mo", "Mo", "Mo", "Mo", "Mo", "Mo", "Mo", "Mo", "Mo"], "positions_A": [[-7.304, 11.283, 21.091], [-5.375, 13.214, 22.501], [-5.384, 13.214, 18.571], [-7.312, 13.214, 19.814], [-5.385, 11.276, 19.802], [-7.256, 11.35, 17.132], [-7.318, 15.129, 21.098], [-5.366, 17.047, 22.49], [-5.354, 17.032, 18.587], [-7.299, 17.047, 19.794], [-5.383, 15.129, 19.823], [-7.554, 15.127, 16.998], [-3.448, 7.421, 21.096], [-1.538, 9.339, 22.493], [-1.546, 9.351, 18.562], [-3.466, 9.341, 19.82], [-1.52, 7.405, 19.805], [-3.232, 7.328, 16.998], [-3.464, 11.278, 21.099], [-1.53, 13.224, 22.498], [-1.544, 13.214, 18.59], [-3.467, 13.216, 19.826], [-1.542, 11.287, 19.824], [-3.508, 11.301, 17.24], [-3.448, 15.131, 21.116], [-1.535, 17.042, 22.501], [-1.519, 17.055, 18.555], [-3.432, 17.046, 19.8], [-1.521, 15.132, 19.811], [-3.423, 15.071, 17.03], [0.922, 6.788, 14.829], [1.885, 3.836, 14.889], [-2.93, 8.615, 14.859], [-2.069, 5.884, 14.878], [-0.917, 2.94, 14.886], [0.012, -0.01, 14.818], [-4.702, 4.708, 14.876], [-3.812, 1.983, 14.944], [2.895, 5.775, 13.402], [-3.877, 6.732, 13.364], [-0.976, 7.705, 13.41], [0.007, 4.824, 13.428], [0.955, 1.924, 13.431], [-5.763, 2.888, 13.415], [-2.861, 3.846, 13.382], [-1.932, 0.961, 13.411], [-2.889, 8.666, 11.705], [-1.926, 5.777, 11.705], [0.963, 6.74, 11.705], [-5.777, 7.703, 11.705], [-4.814, 4.814, 11.705], [-3.852, 1.926, 11.705], [-0.963, 2.889, 11.705], [-7.703, 3.852, 11.705], [-0.963, 7.703, 10.145], [0.0, 4.814, 10.145], [-4.814, 9.629, 10.145], [-3.852, 6.74, 10.145], [-2.889, 3.852, 10.145], [-1.926, 0.963, 10.145], [-6.74, 5.777, 10.145], [-5.777, 2.889, 10.145], [0.963, 6.74, 8.435], [1.926, 3.852, 8.435], [-2.889, 8.666, 8.435], [-1.926, 5.777, 8.435], [-0.963, 2.889, 8.435], [0.0, 0.0, 8.435], [-4.814, 4.814, 8.435], [-3.852, 1.926, 8.435], [-4.814, 9.629, 7.0], [-3.852, 6.74, 7.0], [-0.963, 7.703, 7.0], [0.0, 4.814, 7.0], [-6.74, 5.777, 7.0], [-5.777, 2.889, 7.0], [-2.889, 3.852, 7.0], [-1.926, 0.963, 7.0]]}, "structure_after_dft": {"cell_A": [[3.851, 7.703, 0.0], [-7.703, 3.851, 0.0], [0.0, 0.0, 29.501]], "symbols": ["Bi", "Cl", "Bi", "O", "O", "Cl", "Bi", "Cl", "Bi", "O", "O", "Cl", "Bi", "Cl", "Bi", "O", "O", "Cl", "Bi", "Cl", "Bi", "O", "O", "Cl", "Bi", "Cl", "Bi", "O", "O", "Cl", "Mo", "Mo", "Mo", "Mo", "Mo", "Mo", "Mo", "Mo", "Mo", "Mo", "Mo", "Mo", "Mo", "Mo", "Mo", "Mo", "Mo", "Mo", "Mo", "Mo", "Mo", "Mo", "Mo", "Mo", "Mo", "Mo", "Mo", "Mo", "Mo", "Mo", "Mo", "Mo", "Mo", "Mo", "Mo", "Mo", "Mo", "Mo", "Mo", "Mo", "Mo", "Mo", "Mo", "Mo", "Mo", "Mo", "Mo", "Mo"], "positions_A": [[-7.226, 11.104, 21.12], [-5.311, 13.046, 22.493], [-5.301, 13.035, 18.614], [-7.218, 13.043, 19.826], [-5.299, 11.111, 19.841], [-7.173, 11.084, 17.231], [-7.238, 14.972, 21.095], [-5.3, 16.884, 22.484], [-5.274, 16.864, 18.574], [-7.224, 16.885, 19.775], [-5.302, 14.96, 19.828], [-7.459, 14.99, 17.016], [-3.36, 7.248, 21.094], [-1.452, 9.18, 22.482], [-1.449, 9.184, 18.598], [-3.382, 9.176, 19.824], [-1.432, 7.255, 19.832], [-3.14, 7.207, 17.028], [-3.372, 11.116, 21.12], [-1.444, 13.04, 22.486], [-1.47, 13.057, 18.57], [-3.395, 13.05, 19.845], [-1.463, 11.112, 19.832], [-3.425, 11.151, 17.242], [-3.372, 14.961, 21.129], [-1.436, 16.876, 22.492], [-1.444, 16.885, 18.606], [-3.349, 16.872, 19.84], [-1.444, 14.962, 19.822], [-3.377, 14.947, 17.03], [0.953, 6.658, 14.832], [1.879, 3.937, 14.848], [-2.961, 8.546, 14.839], [-2.005, 5.938, 14.845], [-0.91, 2.826, 14.836], [0.015, 0.068, 14.822], [-4.724, 4.656, 14.847], [-3.794, 2.037, 14.844], [2.89, 5.789, 13.341], [-3.87, 6.735, 13.344], [-0.972, 7.705, 13.363], [-0.004, 4.818, 13.363], [0.965, 1.92, 13.367], [-5.767, 2.888, 13.364], [-2.87, 3.857, 13.343], [-1.925, 0.956, 13.35], [-2.889, 8.666, 11.7], [-1.926, 5.777, 11.7], [0.963, 6.74, 11.7], [-5.777, 7.703, 11.7], [-4.814, 4.814, 11.7], [-3.852, 1.926, 11.7], [-0.963, 2.889, 11.7], [-7.703, 3.852, 11.7], [-0.963, 7.703, 10.139], [0.0, 4.814, 10.139], [-4.814, 9.629, 10.139], [-3.852, 6.74, 10.139], [-2.889, 3.852, 10.139], [-1.926, 0.963, 10.139], [-6.74, 5.777, 10.139], [-5.777, 2.889, 10.139], [0.963, 6.74, 8.482], [1.926, 3.852, 8.482], [-2.889, 8.666, 8.482], [-1.926, 5.777, 8.482], [-0.963, 2.889, 8.482], [0.0, 0.0, 8.482], [-4.814, 4.814, 8.482], [-3.852, 1.926, 8.482], [-4.814, 9.629, 7.042], [-3.852, 6.74, 7.042], [-0.963, 7.703, 7.042], [0.0, 4.814, 7.042], [-6.74, 5.777, 7.042], [-5.777, 2.889, 7.042], [-2.889, 3.852, 7.042], [-1.926, 0.963, 7.042]]}}, {"contact_thickness": "7 planes", "contact_strains": [-0.0314, -0.0314], "area_A2": 74.17, "weight": 0.5, "values": {"electron_barrier_eV": -0.65, "hole_barrier_eV": 4.071, "work_function_of_slab_underside_eV": 4.014, "vacuum_level_change_on_adding_sheet_eV": 0.136, "rigid_work_of_separation_J_per_m2": 0.976, "spacing_between_outer_planes_A": 2.29}, "largest_force_eV_per_A": 0.021, "structure_from_learned_potential": {"cell_A": [[3.851, 7.703, 0.0], [-7.703, 3.851, 0.0], [0.0, 0.0, 31.228]], "symbols": ["Bi", "Cl", "Bi", "O", "O", "Cl", "Bi", "Cl", "Bi", "O", "O", "Cl", "Bi", "Cl", "Bi", "O", "O", "Cl", "Bi", "Cl", "Bi", "O", "O", "Cl", "Bi", "Cl", "Bi", "O", "O", "Cl", "Mo", "Mo", "Mo", "Mo", "Mo", "Mo", "Mo", "Mo", "Mo", "Mo", "Mo", "Mo", "Mo", "Mo", "Mo", "Mo", "Mo", "Mo", "Mo", "Mo", "Mo", "Mo", "Mo", "Mo", "Mo", "Mo", "Mo", "Mo", "Mo", "Mo", "Mo", "Mo", "Mo", "Mo", "Mo", "Mo", "Mo", "Mo", "Mo", "Mo", "Mo", "Mo", "Mo", "Mo", "Mo", "Mo", "Mo", "Mo", "Mo", "Mo", "Mo", "Mo", "Mo", "Mo", "Mo", "Mo"], "positions_A": [[-4.888, 10.613, 22.855], [-2.954, 12.512, 24.218], [-2.984, 12.542, 20.302], [-4.888, 12.533, 21.561], [-2.97, 10.602, 21.524], [-4.948, 10.742, 18.736], [-4.902, 14.482, 22.823], [-2.939, 16.399, 24.228], [-2.979, 16.397, 20.332], [-4.87, 16.396, 21.555], [-2.968, 14.458, 21.55], [-4.874, 14.459, 18.921], [-1.05, 6.754, 22.816], [0.863, 8.678, 24.225], [0.905, 8.688, 20.323], [-1.051, 8.68, 21.509], [0.89, 6.772, 21.56], [-0.885, 6.611, 18.665], [-1.024, 10.626, 22.797], [0.879, 12.554, 24.212], [0.889, 12.54, 20.171], [-1.04, 12.536, 21.49], [0.893, 10.596, 21.532], [-0.969, 10.619, 18.792], [-1.032, 14.441, 22.802], [0.883, 16.392, 24.201], [0.872, 16.392, 20.321], [-1.036, 16.395, 21.541], [0.883, 14.472, 21.487], [-1.233, 14.494, 18.766], [0.845, 6.714, 16.554], [2.003, 3.724, 16.481], [-2.723, 8.566, 16.428], [-2.218, 5.748, 16.6], [-0.984, 2.937, 16.45], [-0.053, -0.082, 16.5], [-4.568, 4.807, 16.996], [-4.001, 2.144, 16.543], [2.887, 5.77, 15.05], [-3.868, 6.74, 14.952], [-0.92, 7.71, 14.993], [0.018, 4.823, 15.059], [0.972, 1.92, 15.086], [-5.791, 2.928, 15.01], [-2.896, 3.834, 14.96], [-1.916, 0.949, 15.094], [-2.889, 8.666, 13.346], [-1.926, 5.777, 13.346], [0.963, 6.74, 13.346], [-5.777, 7.703, 13.346], [-4.814, 4.814, 13.346], [-3.852, 1.926, 13.346], [-0.963, 2.889, 13.346], [-7.703, 3.852, 13.346], [-0.963, 7.703, 11.746], [0.0, 4.814, 11.746], [-4.814, 9.629, 11.746], [-3.852, 6.74, 11.746], [-2.889, 3.852, 11.746], [-1.926, 0.963, 11.746], [-6.74, 5.777, 11.746], [-5.777, 2.889, 11.746], [0.963, 6.74, 10.138], [1.926, 3.852, 10.138], [-2.889, 8.666, 10.138], [-1.926, 5.777, 10.138], [-0.963, 2.889, 10.138], [0.0, 0.0, 10.138], [-4.814, 4.814, 10.138], [-3.852, 1.926, 10.138], [-4.814, 9.629, 8.447], [-3.852, 6.74, 8.447], [-0.963, 7.703, 8.447], [0.0, 4.814, 8.447], [-6.74, 5.777, 8.447], [-5.777, 2.889, 8.447], [-2.889, 3.852, 8.447], [-1.926, 0.963, 8.447], [-2.889, 8.666, 7.0], [-1.926, 5.777, 7.0], [0.963, 6.74, 7.0], [-5.777, 7.703, 7.0], [-4.814, 4.814, 7.0], [-3.852, 1.926, 7.0], [-0.963, 2.889, 7.0], [-7.703, 3.852, 7.0]]}, "structure_after_dft": {"cell_A": [[3.851, 7.703, 0.0], [-7.703, 3.851, 0.0], [0.0, 0.0, 31.228]], "symbols": ["Bi", "Cl", "Bi", "O", "O", "Cl", "Bi", "Cl", "Bi", "O", "O", "Cl", "Bi", "Cl", "Bi", "O", "O", "Cl", "Bi", "Cl", "Bi", "O", "O", "Cl", "Bi", "Cl", "Bi", "O", "O", "Cl", "Mo", "Mo", "Mo", "Mo", "Mo", "Mo", "Mo", "Mo", "Mo", "Mo", "Mo", "Mo", "Mo", "Mo", "Mo", "Mo", "Mo", "Mo", "Mo", "Mo", "Mo", "Mo", "Mo", "Mo", "Mo", "Mo", "Mo", "Mo", "Mo", "Mo", "Mo", "Mo", "Mo", "Mo", "Mo", "Mo", "Mo", "Mo", "Mo", "Mo", "Mo", "Mo", "Mo", "Mo", "Mo", "Mo", "Mo", "Mo", "Mo", "Mo", "Mo", "Mo", "Mo", "Mo", "Mo", "Mo"], "positions_A": [[-5.27, 10.124, 22.804], [-3.346, 12.036, 24.189], [-3.326, 12.06, 20.284], [-5.275, 12.049, 21.54], [-3.353, 10.111, 21.488], [-5.248, 10.363, 18.72], [-5.271, 13.966, 22.816], [-3.344, 15.896, 24.194], [-3.35, 15.894, 20.298], [-5.278, 15.888, 21.536], [-3.335, 13.977, 21.535], [-5.244, 14.0, 18.931], [-1.433, 6.255, 22.818], [0.496, 8.184, 24.187], [0.499, 8.186, 20.311], [-1.431, 8.172, 21.54], [0.506, 6.256, 21.529], [-1.458, 6.22, 18.925], [-1.434, 10.098, 22.803], [0.494, 12.029, 24.194], [0.496, 12.031, 20.295], [-1.421, 12.031, 21.528], [0.493, 10.115, 21.529], [-1.469, 9.856, 18.725], [-1.427, 13.962, 22.829], [0.494, 15.887, 24.188], [0.473, 15.863, 20.288], [-1.431, 15.893, 21.531], [0.482, 13.948, 21.535], [-1.431, 13.961, 18.716], [1.121, 6.652, 16.508], [1.763, 3.817, 16.52], [-2.697, 8.705, 16.502], [-2.08, 5.777, 16.524], [-0.807, 2.888, 16.523], [-0.188, -0.042, 16.502], [-4.647, 4.848, 16.523], [-4.004, 2.016, 16.506], [2.895, 5.759, 14.982], [-3.846, 6.757, 14.989], [-0.952, 7.709, 14.999], [-0.009, 4.82, 14.968], [0.958, 1.908, 14.989], [-5.782, 2.907, 14.984], [-2.877, 3.847, 14.966], [-1.936, 0.957, 14.999], [-2.889, 8.666, 13.373], [-1.926, 5.777, 13.373], [0.963, 6.74, 13.373], [-5.777, 7.703, 13.373], [-4.814, 4.814, 13.373], [-3.852, 1.926, 13.373], [-0.963, 2.889, 13.373], [-7.703, 3.852, 13.373], [-0.963, 7.703, 11.761], [0.0, 4.814, 11.761], [-4.814, 9.629, 11.761], [-3.852, 6.74, 11.761], [-2.889, 3.852, 11.761], [-1.926, 0.963, 11.761], [-6.74, 5.777, 11.761], [-5.777, 2.889, 11.761], [0.963, 6.74, 10.149], [1.926, 3.852, 10.149], [-2.889, 8.666, 10.149], [-1.926, 5.777, 10.149], [-0.963, 2.889, 10.149], [0.0, 0.0, 10.149], [-4.814, 4.814, 10.149], [-3.852, 1.926, 10.149], [-4.814, 9.629, 8.522], [-3.852, 6.74, 8.522], [-0.963, 7.703, 8.522], [0.0, 4.814, 8.522], [-6.74, 5.777, 8.522], [-5.777, 2.889, 8.522], [-2.889, 3.852, 8.522], [-1.926, 0.963, 8.522], [-2.889, 8.666, 7.06], [-1.926, 5.777, 7.06], [0.963, 6.74, 7.06], [-5.777, 7.703, 7.06], [-4.814, 4.814, 7.06], [-3.852, 1.926, 7.06], [-0.963, 2.889, 7.06], [-7.703, 3.852, 7.06]]}}], "notes_on_the_results": {"notes": ["in the slab's own method the sheet's conduction edge lies at −0.43 eV from the Fermi level, so with 0.1 eV of smearing electrons enter that band and hold the Fermi level there; the electron barrier uses HSE06's edge with its spin–orbit shift, which lies at −0.21 eV from that one", "a negative electron barrier means that there is none, and its size is overstated, by up to 0.21 eV, since in the slab's own method, which has no spin–orbit coupling, that band begins to fill so much later", "the sheet is chemically bound, by over 1 J/m², so mixed states may lie in its gap, and the barriers only say where the free sheet's edges would lie"]}, "run_times": ["starting structure from the learned potential PET-MAD, 2 runs (78 to 86 atoms): 79 to 105 s each on 16 vCPUs (AMD EPYC).", "r²SCAN+rVV10 relaxation in our DFT code, 2 runs (78 to 86 atoms): 862 to 3,601 s each on 16 vCPUs (AMD EPYC).", "r²SCAN+rVV10 single point in our DFT code, 2 runs (78 to 86 atoms): 149 to 150 s each on 60 vCPUs (AMD EPYC).", "r²SCAN+rVV10 single points on the whole and its two parts in our DFT code, 2 runs (78 to 86 atoms): 214 to 317 s each on 16 vCPUs (AMD EPYC).", "HSE06 run on the free sheet of BiOCl for its spin–orbit shifts, without the coupling, started from r²SCAN, in our DFT code (6 atoms): 737 s on 16 vCPUs (Intel Xeon).", "HSE06 run on the free sheet of BiOCl for its spin–orbit shifts, with the coupling, started from r²SCAN, in our DFT code (6 atoms): 1,462 s on 16 vCPUs (Intel Xeon)."]}